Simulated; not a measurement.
{"formula": "BaCaPt2Sn2", "space_group": "P-3m1", "property": "relaxed structure and formation energy", "method": {"name": "r²SCAN", "program": "our DFT code", "known_error": "On alloys and other crystals with few anions or none in our tests, it missed measured formation enthalpies by 0.05 eV per atom and volumes by 1.5% on average. Its competing phases and elements may have used any of our builds. Put on one zero, their energies agreed within 0.13 meV per atom in nine of ten, but about one magnetic run in fifty ended in another state."}, "notes": ["A learned potential took the relaxation's first steps, and DFT finished it. No distortion of lower symmetry was looked for, except any that an order of spins or orbitals brings, so the crystal may be unstable against one.", "The values with spin–orbit coupling rest on a further run, with no atom moved. All the others leave it out. In our tests on six compounds, our DFT code and VASP differed by 0.01 eV per atom on average in the coupling's effect on the formation energy.", "The hull is built from a list of measured and predicted phases of these elements, in the same method. Most of those were relaxed by a learned potential and then loosely by DFT, which in a few left the potential's cell as it was.", "In our tests the cohesive energies of 22 transition metals missed by 0.4 eV per atom on average, and a compound carries its elements' errors in proportion.", "The states at the Fermi level are averaged over about 0.1 eV.", "The formation energy is relative to bcc Ba, fcc Ca, fcc Pt and grey Sn.", "Our list of phases has no other structure of this formula, so none was compared.", "r²SCAN puts grey tin, the reference for Sn, about 0.1 eV per atom too far below white tin, the metal (against the real difference in Mehl et al., arXiv:2010.07168). So a metal's formation energy can be about 0.1 eV too high for each Sn atom, as our fit to measured intermetallics also finds, with a wide scatter. That changes its energy above the hull only where elemental Sn is a competing phase."], "values": {"formation_energy_eV_per_atom": -0.911, "energy_above_hull_meV_per_atom": 70, "cohesive_energy_eV_per_atom": 4.58, "band_gap_eV": 0.0, "states_at_fermi_level_per_eV_per_atom": 0.7, "unenhanced_sommerfeld_coefficient_mJ_per_K2_per_mol_of_atoms": 1.64, "density_g_per_cm3": 8.63, "volume_Å3_per_atom": 25.81, "magnetic_order": "none", "formation_energy_with_spin_orbit_eV_per_atom": -0.888, "band_gap_with_spin_orbit_eV": 0.0, "states_at_fermi_level_with_spin_orbit_per_eV_per_atom": 0.71, "dimensions_of_bonding": 3, "is_polar": false, "nearest_neighbours_Å": {"Pt–Sn": 2.74, "Ca–Pt": 3.11, "Ba–Sn": 3.68}, "neighbours": {"Ba": "6 Sn at 3.68 Å, 6 Pt at 3.71 Å and 2 Ca at 3.98 Å", "Ca": "6 Pt at 3.11 Å, 6 Sn at 3.13 Å and 2 Ba at 3.98 Å", "Pt": "4 Sn (3 at 2.74 and 1 at 3.00 Å), 3 Ca at 3.11 Å and 3 Ba at 3.71 Å", "Sn": "4 Pt (3 at 2.74 and 1 at 3.00 Å), 3 Ca at 3.13 Å and 3 Ba at 3.68 Å"}, "lowest_mixture_of_other_formulas": [{"formula": "BaPtSn", "space_group": "P2_13", "share_of_atoms": 0.5, "formation_energy_eV_per_atom": -0.963, "structure_is_by_analogy": true}, {"formula": "CaPtSn", "space_group": "Pnma", "share_of_atoms": 0.5, "formation_energy_eV_per_atom": -1.0, "structure_is_from": "the Materials Project"}], "energy_above_that_mixture_meV_per_atom": 70}, "structure": {"cell": {"a": 4.737, "c": 7.97}, "sites": [["Ba", "1a", 0, 0, 0], ["Ca", "1b", 0, 0, 0.5], ["Pt", "2d", "1/3", "2/3", 0.3153], ["Sn", "2d", "1/3", "2/3", 0.6911]], "relaxed_in": "r²SCAN", "before_relaxation": {"source": "a calculated one from the Alexandria database", "space_group": "P-3m1", "cell": {"a": 4.777, "c": 7.932}, "sites": [["Ba", "1a", 0, 0, 0], ["Ca", "1b", 0, 0, 0.5], ["Pt", "2d", "1/3", "2/3", 0.3125], ["Sn", "2d", "1/3", "2/3", 0.6926]]}}, "notes_on_the_results": {"notes": ["No lower state came from starting with parallel or opposed spins."]}, "run_times": {"relaxation_and_ground_state": ["The learned potential PET-MAD, first guess at the structure, which DFT may not use (6 atoms): 11 s on 4 vCPUs (AMD EPYC).", "Our DFT code, r²SCAN single point, 10 runs: from 9 s (6 atoms, 75 k-points, spin-polarised) to 18 s (12 atoms, 144 k-points, spin-polarised, light settings) on 4 vCPUs (AMD EPYC), summing to 2.1 min.", "Our DFT code, r²SCAN single point, 2 runs (12 atoms, 144 k-points, spin-polarised, light settings): 13 to 14 s each on 16 vCPUs (AMD EPYC).", "Our DFT code, r²SCAN relaxation (6 atoms, 288 k-points, 7 steps): 28 s on 4 vCPUs (AMD EPYC).", "Our DFT code, r²SCAN relaxation (6 atoms, 648 k-points, 5 steps): 11 s on 16 vCPUs (AMD EPYC).", "Our DFT code, r²SCAN single point with band energies (6 atoms, 375 k-points, bands at 190 k-points): 17 s on 4 vCPUs (AMD EPYC).", "Our DFT code, r²SCAN single point with density of states (6 atoms, 144 k-points, 1,152-point k-mesh for the density of states): 12 s on 4 vCPUs (AMD EPYC).", "Our DFT code, r²SCAN+SOC single point with density of states (6 atoms, 144 k-points, 1,152-point k-mesh for the density of states): 17 s on 16 vCPUs (AMD EPYC).", "Together these used 28 vCPU-minutes."]}}